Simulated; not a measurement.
{"formula": "Bi2OS2", "space_group": "P4/nmm", "property": "barrier to an ion's migration", "of": {"ion": "Bi", "charge": 3, "mechanism": "vacancy", "path": "the easiest"}, "method": {"name": "r²SCAN+rVV10 in a supercell, on paths from nudged elastic bands in the learned potential PET-OMat", "program": "The DFT code, with UPET 0.3.1 and ASE 3.30 for the paths"}, "notes": ["The barrier is the least energy, above the lowest form of one isolated vacancy, at which the hops that were found join into an endless path. The energy to make the vacancy, its binding to other defects, and zero-point motion are left out.", "Within one search, any second potential only recalculates the energies, with no atom moved, and its figures aren't given here.", "An element's sites are numbered in the order in which the structure lists them.", "The search follows a limited number of forms and hops, and can miss a lower path.", "Fixed settings of the search for hops, unless a run says otherwise: BFGS relaxes the defect's forms to 0.015 eV/Å or for 150 steps, whichever comes first. A band starts with 5 to 9 images between its ends, and has springs of 1 eV/Å² and the improved tangent. FIRE moves it to 0.3 eV/Å or for 25 steps, and then, with its top image climbing and looser limits for the others, to 0.04 eV/Å or for 80 steps. A band that passes a resting place is split there. A top image that hasn't settled is then moved on its own, by BFGS. A hop is given up if its ends relax to other places, if over 0.12 eV/Å is left on its top image, or if an atom jumps over 2.2 Å between images. In a larger cell BFGS relaxes each form and saddle to 0.01 eV/Å or for 110 steps, with a saddle kept from moving along its band. Any band still running 120 minutes into the search is stopped, and so is any relaxation at 180 minutes.", "Fixed settings of DFT's correction of a hop: it takes up to 10 quasi-Newton steps, which start from the potential's force constants and move no atom over 0.2 Å. They end once the next is predicted to change the energy by under 0.02 eV, or 0.06 after the last that is allowed, and that change is added. A saddle whose first forces reach 0.15 eV/Å (rms) is also tested by a step off it, if any step is left.", "The values leave out spin–orbit coupling.", "The remaining notes are on the crystal's structure and ground state.", "The ground state's two gaps alone don't show whether spin–orbit coupling has inverted the bands.", "Without spin–orbit coupling, the gap in r²SCAN+rVV10 of a compound of Pb, Bi or Po can be far wider than the real one, as it is in PbTe and Bi₂Te₃.", "With spin–orbit coupling a gap in r²SCAN+rVV10 is usually too narrow, unless the bands are inverted, so it needn't be nearer the real one than the gap without."], "values": {"barrier_eV": 0.67, "path_crosses_the_crystal": "in the ab plane", "hops_calculated_in_DFT": [{"between": "Bi2 and the split form on Bi2/Bi2", "length_Å": 2.05, "saddle_above_the_lowest_form_eV": 0.67}], "energy_above_the_lowest_form_eV": {"Bi2": 0.0, "the split form on Bi2/Bi2": 0.67}, "by_the_learned_potential_alone": {"barrier_without_size_correction_eV": 0.39, "energies_along_the_limiting_hop_without_size_correction_eV": [0.01, 0.14, 0.39, 0.24, 0.19, 0.19, 0.19], "limiting_hop_bows_by_Å": 0.0}}, "structure": {"origin_choice": 2, "cell": {"a": 3.948, "c": 13.912}, "sites": [["Bi", "2c", 0.25, 0.25, 0.0898], ["Bi", "2c", 0.25, 0.25, 0.6331], ["O", "2a", 0.75, 0.25, 0], ["S", "2c", 0.25, 0.25, 0.3924], ["S", "2c", 0.25, 0.25, 0.813]], "relaxed_in": "r²SCAN+rVV10", "starting_structure": "a calculated one from the Materials Project"}, "ground_state": {"method": "r²SCAN+rVV10", "program": "dft", "energy_above_hull_meV_per_atom": 0, "magnetic_order": "none"}, "notes_on_the_results": {"notes": ["The supercell has 80 atoms and repeats every 11.2 Å, with the crystal's lattice held. The vacancy is made by removing Bi³⁺, against a uniform background charge, so no polaron goes with it. A real vacancy may take a lower charge than that. PET-MAD was tried first, but didn't reach the saddle of a hop that might decide the barrier.", "The potential's own values and the hops' lengths come from structures that the learned potential PET-OMat relaxed and DFT didn't. The potential was trained on PBE, and has no notion of charge.", "As the potential relaxes it in this supercell, without DFT, the vacancy is lowest at Bi2. It is 0.19 eV higher when split, with one Bi between two empty sites, Bi2 and Bi2, that lie 3.95 Å apart (that Bi has 4 S at 2.59 to 2.65 Å and 2 Bi at 3.76 Å); and 2.11 eV higher at Bi1.", "The limiting hop runs uphill nearly all the way, so the barrier is the vacancy's own energy at its upper end, from which it has next to no barrier against falling back.", "The barrier isn't corrected for the strain between the defect and its periodic copies, which is often worth 0.1 eV. The potential's correction, from a cell of 320 atoms (21.1 Å), wasn't applied, since the potential is too far from r²SCAN+rVV10 here. By a sum over point charges, the charge's interaction with its copies makes the barrier too high by about 0.9 eV divided by the static permittivity, which wasn't calculated.", "Where the potential has the limiting hop's saddle, the moving Bi has 3 S at 2.57 to 2.68 Å (of the other atoms the nearest is S, at 3.02 Å). On the site that it leaves, its nearest S are 5 at 2.50 to 2.81 Å. If its nearest S at the saddle had stayed where they are in the perfect crystal, they would be 2.34 to 2.38 Å away.", "On the potential's vacancy and saddle, r²SCAN+rVV10 found forces of 0.11 eV/Å (rms). Relaxing them in r²SCAN+rVV10 moved atoms by up to 0.20 Å. That took 1 step for the vacancy and 3 steps for the saddle.", "No barrier is given for all three directions, since the search in the learned potential failed to reach the saddle of a hop that may decide the barrier, and a second search, in PET-OMat, gave no sound path either."]}, "run_times": {"this_property": ["The learned potential PET-MAD, relaxations and nudged elastic bands for a vacancy's hops (79 atoms, at least 4 paths, minima and saddles relaxed again with 319 atoms): 14 min on 16 vCPUs (AMD EPYC).", "The learned potential PET-OMat, relaxations and nudged elastic bands for a vacancy's hops (79 atoms, at least 1 path, minima and saddles relaxed again with 319 atoms): 2.7 min on 16 vCPUs (AMD EPYC).", "The learned potential PET-OMat, finite-difference Hessian to precondition DFT's steps, 3 runs (79 atoms): 40 to 43 s each on 4 vCPUs (AMD EPYC), summing to 2.0 min.", "r²SCAN+rVV10 single point, 9 runs (79 atoms, 1 k-point, charged cell): 12 to 19 s each on 16 vCPUs (AMD EPYC), summing to 2.1 min.", "Together these used 5.2 vCPU-hours."]}}